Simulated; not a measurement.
{"formula": "AgTe", "space_group": "Pnma", "property": "the gap in a hybrid whose share of exact exchange follows the crystal's screening", "method": {"name": "a dielectric-dependent hybrid, starting from the crystal as relaxed in r²SCAN", "program": "dft", "run_in": "DD-r²SCANH", "by_quantity": ["band gap: DD-r²SCANH; without spin–orbit coupling, which may invert its bands"], "in_general": "DD-r²SCANH is r²SCAN with a share 1/ε∞ of exact exchange at every range. Elements beyond Ni bring spin–orbit coupling, except beside some lanthanides. Zero-point motion, narrowing wide gaps by up to 1 eV, is omitted. Allowing for both, over 39 solids (Riemelmoser et al., 2026, Nat. Commun. 17, 8323) its mean error was 0.1 eV for gaps under 4.5 eV and 0.4 above. HSE06 rivals it only below 2 eV. The DFT code gives the permittivity and the levels, and our own scripts find the band edges among them.", "caveats": ["This hybrid has no fitted number, but its authors chose r²SCAN as its base by agreement with measured band gaps, and this crystal may have been among those compared."]}, "notes": ["The DFT code calculated the crystal as relaxed in r²SCAN, with no atom moved, in the dielectric-dependent hybrid DD-r²SCANH, which here is r²SCAN with 5.2% exact exchange at every range."], "caution": "Some of these results are doubtful; see the notes after them.", "structure": {"cell": {"a": 20.059, "b": 8.972, "c": 4.766}, "sites": [["Ag", "4c", 0.0583, 0.25, 0.215], ["Ag", "4c", 0.342, 0.25, 0.2085], ["Ag", "8d", 0.0705, -0.0023, 0.5922], ["Te", "4c", 0.2386, 0.25, 0.8095], ["Te", "4c", 0.4789, 0.25, 0.798], ["Te", "8d", 0.157, 0.0212, 0.0531]], "relaxed_in": "r²SCAN", "starting_structure": "a measured one from the Crystallography Open Database"}, "values": {"band_gap_by_DD-r²SCANH_in_eV": null, "excess_of_the_least_direct_gap_over_the_band_gap_by_DD-r²SCANH_in_eV": null, "electronic_permittivity_by_r²SCAN": 19.1}, "notes_on_the_results": {"notes": ["That share is the inverse of the electronic permittivity, which by perturbation theory in r²SCAN is 19.1, the mean of the principal values 12.5, 20.6 and 24.1. One share is a rough description of screening that differs so much by direction.", "Band gap in DD-r²SCANH, without spin–orbit coupling: 0.77 eV, direct, at Γ.", "The gap with the coupling isn't given. With the coupling, r²SCAN's gap is 0.49 eV, but it may be one between inverted bands, which this hybrid would misjudge. In an ordinary gap the coupling makes about the same change in r²SCAN and in the hybrid, and that couldn't be shown here."], "on_the_method": {"caveats": ["The gap with the coupling isn't given. With the coupling, r²SCAN's gap is 0.49 eV, but it may be one between inverted bands, which this hybrid would misjudge."]}}, "run_times": {"this_calculation": ["r²SCAN DFPT permittivity and Born charges with their ground state (32 atoms, 48 k-points, further k-points of its own for the field's response): 6.1 min on 16 vCPUs (AMD EPYC).", "r²SCAN-based global hybrid single point, 2 runs (32 atoms, 8 k-points): 2.6 min each on 32 vCPUs (AMD EPYC).", "r²SCAN-based global hybrid single point with band energies (32 atoms, 8 k-points, bands at 4 k-points): 4.0 min on 32 vCPUs (AMD EPYC).", "r²SCAN+SOC single point with band energies (32 atoms, 18 k-points, with a search for the band edges over many further k-points): 75 s on 16 vCPUs (AMD EPYC).", "Together these used 6.9 vCPU-hours."]}}